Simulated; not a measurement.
{"material": "amorphous SiO₂/largely crystalline HfO₂ with an oxide layer of 50% Sc and 50% W", "family": "dipole layers between amorphous silica and largely crystalline hafnia", "design": {"dopant": "W", "codopant": "Sc", "share": 50}, "added_cations_1e14_per_cm2": {"Sc": 3.63, "W": 3.63}, "method": "Learned potentials made this structure. NEP89 quenched the two films, and PET-MAD relaxed them, and then, with every mass set to 25 u, melted the middle of the stack at 5000 K, held it at 3200 K for 4.5 ps, cooled it to 1400 K in 9 ps and then to 100 K, and relaxed it. r²SCAN at 500 eV (PAW, Γ point, dipole correction) then relaxed it for up to 12 steps, towards 0.12 eV/Å. Atoms tagged 0 stayed where the potentials put them, and those tagged 2 moved as one body. The undoped stacks' and crystalline oxides' values were calculated beforehand in the DFT code, with the same PAW files. A threshold shift is the vacuum step of a blank, which is the same stack with a layer of HfO₂, less this stack's.", "check_against_measurements": "This method missed its check: for six elements, differences between mean shifts were 0.32 V off, where 0.25 was allowed and predicting no change gives 0.44. That supports a large change's direction, and not its size. The other quantities are unchecked. Measured with Sc alone, in other stacks: −0.05 V for a whole film of its oxide, with fixed charge taken out (Adachi et al., ECS Transactions 11(4), 157, 2007). No measured shift was compared for W.", "limits": "There is no silicon channel, gate metal or fixed charge, and the layer was put at the interface by hand. The potentials have no explicit long-range electrostatics. PET-MAD's energies favour large dipoles more than r²SCAN's do, so it probably exaggerates differences between layers. The slab's free faces can set its gap. The melt's height is fixed by an assumed volume for each oxide, which the added thickness mostly repeats.", "note": "This is one small glass. Its step scatters from glass to glass by 0.6 to 1.2 V, depending on the layer, so only the mean of many is a prediction. A state's shares are as the DFT code divides it among the atoms, and another division would give other shares.", "zero_of_the_shifts": "The blank only adds HfO₂ to HfO₂, which should shift nothing, yet its vacuum step lies 0.26 ± 0.05 V from that of the stack with no layer, for an unknown cause. So the zero of these shifts is unsure by about that much, and those from the blank were mostly more negative than the measured ones. This layer's mean shift is negative from the blank and positive from the stack with no layer, so the calculation doesn't show which way it moves a threshold.", "threshold_shift_of_all_cells_V": {"mean": -0.121, "standard_error": 0.074, "cells": 128, "mean_from_the_stack_with_no_layer": 0.144}, "r2SCAN": {"vacuum_step_hafnia_less_silica_eV": -0.988, "slab_gap_eV": 3.355, "highest_filled_state_shares": {"O": 0.96, "Si": 0.0, "Hf": 0.03, "Sc": 0.01, "W": 0.0}, "lowest_empty_state_shares": {"O": 0.38, "Si": 0.02, "Hf": 0.04, "Sc": 0.02, "W": 0.54}, "threshold_shift_V": -0.537, "largest_force_left_eV_per_angstrom": 0.215, "dopants": {"Sc": {"effective_coordination_number": 4.55, "oxygen_bond_angstrom": 2.055, "share_of_its_oxygens_on_Si": 0.24, "share_of_its_oxygens_on_Hf": 0.53}, "W": {"effective_coordination_number": 4.39, "oxygen_bond_angstrom": 1.829, "share_of_its_oxygens_on_Si": 0.21, "share_of_its_oxygens_on_Hf": 0.42}}, "Si_O_Si_bridges": 45, "oxygens_on_one_Si": 6, "O_O_bonds": 0}, "structure_from_the_learned_potentials": {"cell_angstrom": [10.5, 10.5, 30.0], "elements": "O Si Si O O O Si O O O O Si O Si Si O Si Si O O O Si Si O O O O O O O O O Si O O O Si Si O O O Si O O O O Si O Si O Si O O O O Si O O Si Si O O Si Si O O Si O Si O O O Hf O O Hf O O Hf O O O Hf Hf Hf O O Hf O O Hf O O Hf O O O Hf O O O O O O Hf Hf O O O O O O O O O O O Hf Hf O O O O O O Hf Hf O O Hf O O Hf Hf Hf O O O O Hf O Hf Hf Hf Sc O O W O O O W O O W O O O O O O O Sc Sc Sc O W O O O", "tags": "11011110011110101111101110110111100101000000001100000110011111001001000012212211222112212211122211111112211121121222122111212212221122222111122111111111111111111111111111", "positions_angstrom": [[1.654, 2.617, 9.687], [1.516, 7.923, 9.551], [0.545, 3.571, 8.998], [0.763, 2.744, 12.078], [10.369, 4.499, 10.162], [8.51, 3.057, 12.272], [4.755, 1.992, 11.722], [4.433, 6.752, 5.411], [5.133, 9.379, 5.907], [8.459, 9.349, 10.816], [4.846, 5.468, 9.638], [9.846, 5.945, 10.723], [7.674, 0.172, 13.014], [8.955, 9.348, 7.048], [5.04, 9.571, 12.012], [5.259, 4.156, 5.467], [9.41, 6.796, 13.705], [7.852, 9.213, 12.368], [0.582, 6.79, 13.971], [4.951, 1.749, 10.138], [6.745, 5.09, 12.777], [8.358, 6.497, 8.302], [2.184, 9.777, 11.958], [6.083, 2.76, 12.233], [3.444, 2.969, 11.839], [4.256, 7.725, 7.849], [8.547, 6.408, 9.892], [9.47, 5.867, 12.297], [6.817, 6.023, 8.225], [4.917, 0.617, 12.584], [8.854, 8.235, 13.171], [6.288, 8.654, 12.488], [5.801, 0.498, 9.567], [9.848, 2.943, 8.024], [9.446, 10.3, 8.262], [3.564, 8.99, 12.362], [4.066, 5.213, 5.845], [2.06, 2.315, 11.229], [5.896, 3.523, 7.878], [5.955, 1.586, 5.952], [10.474, 4.151, 5.735], [6.244, 3.152, 6.332], [1.408, 8.662, 8.085], [2.59, 8.597, 5.844], [10.284, 9.016, 6.122], [8.441, 7.936, 7.622], [7.146, 3.928, 11.77], [9.71, 1.137, 10.752], [6.064, 0.06, 6.566], [7.864, 3.404, 6.145], [1.165, 8.214, 6.552], [2.559, 4.74, 5.398], [1.379, 4.453, 7.901], [7.377, 0.856, 9.621], [2.455, 0.772, 11.409], [1.242, 4.994, 6.349], [0.971, 6.608, 6.381], [2.631, 6.753, 9.54], [9.814, 2.033, 12.128], [8.806, 0.112, 9.817], [5.31, 9.709, 10.413], [7.043, 4.132, 10.177], [9.262, 3.897, 6.809], [3.867, 6.323, 8.638], [1.677, 9.093, 10.613], [5.434, 0.229, 8.065], [4.122, 8.143, 6.25], [0.318, 7.108, 10.225], [6.134, 4.733, 8.939], [9.126, 5.378, 7.451], [7.634, 10.082, 6.409], [3.843, 5.244, 7.444], [1.775, 1.962, 17.392], [5.543, 7.681, 22.786], [5.542, 10.404, 22.592], [8.94, 2.295, 17.467], [9.043, 7.68, 22.784], [7.295, 5.194, 24.547], [2.02, 7.306, 20.062], [6.874, 3.87, 20.633], [9.045, 10.404, 22.593], [0.292, 2.754, 24.597], [9.043, 3.902, 24.174], [9.002, 3.948, 20.755], [5.478, 1.854, 16.552], [3.792, 5.195, 24.547], [9.041, 2.43, 22.784], [5.757, 9.546, 20.626], [3.792, 8.003, 24.599], [7.292, 2.753, 24.602], [8.976, 0.315, 20.189], [0.292, 0.906, 20.982], [8.895, 2.366, 19.535], [9.044, 9.151, 24.176], [0.293, 8.003, 24.599], [0.294, 10.445, 24.549], [0.065, 9.379, 15.689], [2.238, 3.931, 20.609], [5.43, 7.968, 19.387], [7.682, 1.798, 15.918], [7.322, 6.534, 20.992], [3.64, 2.442, 16.965], [0.988, 7.498, 18.356], [0.292, 5.195, 24.547], [2.043, 3.901, 24.174], [8.98, 7.407, 20.025], [3.783, 6.416, 20.927], [1.517, 0.136, 18.271], [7.293, 10.444, 24.549], [4.369, 3.914, 20.194], [1.613, 5.708, 16.431], [9.045, 5.154, 22.59], [2.205, 2.318, 19.39], [2.044, 10.403, 22.592], [5.544, 5.155, 22.591], [5.544, 2.43, 22.786], [7.039, 1.026, 20.94], [5.544, 3.901, 24.174], [7.292, 6.566, 23.073], [1.851, 5.299, 19.309], [5.641, 2.817, 14.763], [0.29, 6.935, 21.024], [2.043, 2.429, 22.784], [6.539, 5.697, 18.386], [3.793, 2.754, 24.6], [3.793, 1.314, 23.075], [5.627, 5.599, 20.294], [7.294, 8.002, 24.601], [2.042, 5.154, 22.591], [2.043, 9.15, 24.175], [6.546, 7.914, 16.867], [2.91, 9.075, 20.261], [0.292, 6.565, 23.073], [5.544, 9.151, 24.176], [0.292, 1.315, 23.074], [2.042, 7.681, 22.783], [3.793, 10.445, 24.55], [9.374, 5.396, 19.537], [7.671, 9.102, 20.404], [2.131, 0.398, 20.288], [9.078, 0.319, 18.14], [7.292, 1.315, 23.076], [3.792, 6.566, 23.073], [5.664, 2.342, 20.045], [5.392, 4.724, 14.219], [10.089, 9.124, 19.807], [0.385, 3.632, 21.158], [1.713, 5.488, 14.696], [2.162, 0.762, 15.359], [8.708, 6.391, 15.086], [9.811, 1.346, 13.615], [0.557, 0.326, 14.813], [6.39, 2.467, 18.203], [3.965, 1.193, 20.968], [5.278, 8.914, 17.637], [1.007, 3.95, 14.464], [5.359, 10.377, 16.44], [5.353, 10.486, 18.975], [6.254, 5.546, 15.75], [8.845, 7.237, 17.898], [10.421, 1.486, 16.157], [3.444, 5.404, 14.169], [0.253, 5.442, 17.995], [7.417, 1.817, 13.984], [0.046, 9.228, 17.832], [3.759, 8.25, 17.223], [7.562, 6.047, 16.918], [0.312, 3.361, 17.697], [1.152, 9.924, 13.19], [8.549, 4.526, 17.069]]}, "structure_after_r2SCAN": {"cell_angstrom": [10.5, 10.5, 30.0], "elements": "O Si Si O O O Si O O O O Si O Si Si O Si Si O O O Si Si O O O O O O O O O Si O O O Si Si O O O Si O O O O Si O Si O Si O O O O Si O O Si Si O O Si Si O O Si O Si O O O Hf O O Hf O O Hf O O O Hf Hf Hf O O Hf O O Hf O O Hf O O O Hf O O O O O O Hf Hf O O O O O O O O O O O Hf Hf O O O O O O Hf Hf O O Hf O O Hf Hf Hf O O O O Hf O Hf Hf Hf Sc O O W O O O W O O W O O O O O O O Sc Sc Sc O W O O O", "tags": "11011110011110101111101110110111100101000000001100000110011111001001000012212211222112212211122211111112211121121222122111212212221122222111122111111111111111111111111111", "positions_angstrom": [[1.698, 2.618, 9.593], [1.511, 7.884, 9.502], [0.545, 3.571, 8.998], [0.916, 2.553, 12.013], [10.383, 4.449, 10.196], [8.637, 3.049, 12.121], [4.863, 2.024, 11.705], [4.433, 6.752, 5.411], [5.133, 9.379, 5.907], [8.485, 9.316, 10.692], [4.849, 5.463, 9.638], [9.878, 5.951, 10.611], [7.768, 0.308, 12.734], [8.955, 9.348, 7.048], [5.175, 9.606, 11.996], [5.259, 4.156, 5.467], [9.8, 7.062, 13.544], [7.959, 9.29, 12.272], [0.974, 7.159, 13.704], [5.079, 1.801, 10.123], [7.06, 5.16, 12.635], [8.358, 6.497, 8.302], [2.322, 9.777, 11.802], [6.128, 2.879, 12.232], [3.48, 2.876, 11.789], [4.256, 7.725, 7.849], [8.479, 6.338, 9.918], [9.785, 6.072, 12.209], [6.817, 6.023, 8.225], [4.985, 0.648, 12.558], [9.076, 8.439, 13.072], [6.42, 8.703, 12.519], [5.889, 0.541, 9.54], [9.848, 2.943, 8.024], [9.446, 10.3, 8.262], [3.689, 8.987, 12.219], [4.066, 5.213, 5.845], [2.172, 2.197, 11.077], [5.896, 3.523, 7.878], [5.955, 1.586, 5.952], [10.474, 4.151, 5.735], [6.244, 3.152, 6.332], [1.408, 8.662, 8.085], [2.59, 8.597, 5.844], [10.284, 9.016, 6.122], [8.441, 7.936, 7.622], [7.272, 3.92, 11.674], [9.804, 1.089, 10.67], [6.064, 0.06, 6.566], [7.864, 3.404, 6.145], [1.165, 8.214, 6.552], [2.559, 4.74, 5.398], [1.379, 4.453, 7.901], [7.455, 0.92, 9.546], [2.609, 0.644, 10.976], [1.242, 4.994, 6.349], [0.971, 6.608, 6.381], [2.676, 6.772, 9.585], [9.907, 1.985, 12.027], [8.839, 0.115, 9.769], [5.491, 9.746, 10.409], [7.082, 4.07, 10.093], [9.262, 3.897, 6.809], [3.867, 6.323, 8.638], [1.524, 8.858, 10.763], [5.434, 0.229, 8.065], [4.122, 8.143, 6.25], [0.227, 6.981, 9.719], [6.134, 4.733, 8.939], [9.126, 5.378, 7.451], [7.634, 10.082, 6.409], [3.843, 5.244, 7.444], [2.225, 2.213, 17.16], [6.104, 7.926, 22.481], [6.102, 10.65, 22.287], [9.324, 2.559, 17.277], [9.603, 7.926, 22.479], [7.855, 5.44, 24.242], [2.56, 7.552, 19.754], [7.438, 4.143, 20.399], [9.606, 10.649, 22.288], [0.852, 2.999, 24.292], [9.603, 4.147, 23.869], [9.572, 4.217, 20.479], [5.945, 1.978, 16.505], [4.352, 5.44, 24.242], [9.601, 2.675, 22.479], [6.227, 9.949, 20.216], [4.352, 8.248, 24.294], [7.853, 2.998, 24.297], [9.504, 0.549, 19.938], [0.842, 1.146, 20.697], [9.444, 2.606, 19.319], [9.604, 9.396, 23.871], [0.854, 8.248, 24.294], [0.854, 10.691, 24.244], [0.447, 9.636, 15.528], [2.772, 4.201, 20.323], [5.931, 8.377, 18.998], [8.076, 1.852, 15.809], [7.849, 6.795, 20.697], [4.116, 2.633, 16.816], [1.498, 7.737, 18.072], [0.852, 5.441, 24.242], [2.604, 4.146, 23.869], [9.485, 7.663, 19.748], [4.344, 6.69, 20.617], [1.987, 0.389, 18.016], [7.853, 10.689, 24.244], [4.899, 4.156, 19.965], [2.081, 5.915, 16.09], [9.605, 5.4, 22.285], [2.729, 2.559, 19.157], [2.604, 10.649, 22.287], [6.104, 5.4, 22.286], [6.104, 2.675, 22.482], [7.566, 1.291, 20.638], [6.104, 4.147, 23.869], [7.853, 6.811, 22.768], [2.418, 5.555, 19.005], [6.065, 3.002, 14.755], [0.847, 7.177, 20.727], [2.604, 2.674, 22.479], [7.014, 5.994, 18.151], [4.353, 2.999, 24.295], [4.353, 1.56, 22.77], [6.169, 5.839, 20.033], [7.854, 8.248, 24.296], [2.602, 5.4, 22.286], [2.604, 9.396, 23.87], [7.079, 8.16, 16.494], [3.455, 9.33, 19.905], [0.852, 6.81, 22.768], [6.104, 9.396, 23.871], [0.852, 1.56, 22.769], [2.603, 7.926, 22.478], [4.353, 10.69, 24.245], [9.925, 5.654, 19.253], [8.148, 9.381, 20.097], [2.664, 0.644, 20.0], [9.562, 0.551, 17.913], [7.852, 1.56, 22.77], [4.353, 6.811, 22.768], [6.233, 2.647, 19.811], [5.756, 4.871, 14.11], [10.613, 9.357, 19.58], [0.94, 3.88, 20.911], [2.129, 5.811, 14.345], [2.508, 1.07, 15.132], [9.2, 6.624, 14.961], [9.881, 1.384, 13.548], [0.877, 0.6, 14.656], [7.011, 2.809, 17.995], [4.594, 1.35, 20.635], [5.775, 9.143, 17.217], [1.386, 4.311, 14.016], [5.803, 10.556, 15.974], [5.919, 10.872, 18.476], [6.725, 5.773, 15.535], [9.317, 7.507, 17.662], [10.784, 1.805, 15.938], [3.863, 5.681, 13.845], [0.798, 5.688, 17.724], [7.667, 1.859, 13.926], [0.517, 9.464, 17.611], [4.283, 8.411, 16.818], [8.051, 6.294, 16.662], [0.803, 3.638, 17.473], [1.398, 10.194, 13.044], [8.971, 4.735, 16.836]]}, "run_times": ["melt and quench of 2 cells with the learned potential PET-MAD, 64 runs (170 atoms): 4,254 to 5,451 s each on 4 vCPUs (AMD EPYC).", "r²SCAN relaxation, 128 runs (170 atoms): 150 to 1,060 s each on 16 vCPUs (AMD EPYC, Intel Xeon).", "HSE06 single point, 4 runs (170 atoms): 448 to 1,343 s each on 16 vCPUs (AMD EPYC, Intel Xeon)."]}